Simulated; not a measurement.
{"formula": "EuSbO2I", "space_group": "Cmcm", "property": "Bader charges", "method": {"name": "r²SCAN, with Bader's analysis of the density", "program": "our DFT code", "known_error": "In our tests on over 100 crystals, our DFT code's and VASP's mean charges of an element differed by 0.01 e in the median, and by about 0.3 e at most, in perchlorates, where our DFT code's match a calculation with all the electrons."}, "notes": ["A Bader charge is not an oxidation state: in a salt it's usually smaller, and in an alloy it also counts how the atoms share the space.", "Our own script averages the atoms' charges, and gives any maximum of the density on a bond between two like atoms of a non-metal or metalloid to those atoms.", "The values leave out spin–orbit coupling.", "The remaining notes are on the crystal's structure and ground state.", "r²SCAN can make the volume of a compound of divalent Eu 5% too small.", "r²SCAN puts europium's filled 4f states too high, so the real gap may be much wider than r²SCAN's.", "The ground state's two gaps alone don't show whether spin–orbit coupling has inverted the bands.", "With spin–orbit coupling a gap in r²SCAN is usually too narrow, unless the bands are inverted, so it needn't be nearer the real one than the gap without.", "r²SCAN can choose the wrong magnetic order, or give one to a crystal that really has none."], "caution": "The crystal's structure or ground state is in some doubt; see the notes after the results.", "values": {"mean_charges_e": {"Eu": 1.58, "Sb": 1.85, "O": -1.35, "I": -0.75}, "mean_basin_volumes_Å3": {"Eu": 19.8, "Sb": 19.5, "O": 14.1, "I": 41.9}}, "structure": {"cell": {"a": 5.788, "b": 13.616, "c": 5.554}, "sites": [["Eu", "4c", 0, 0.1003, 0.25], ["Sb", "4c", 0, 0.4313, 0.25], ["O", "8e", 0.2768, 0, 0], ["I", "4c", 0, 0.7555, 0.25]], "relaxed_in": "r²SCAN", "starting_structure": "a calculated one, made by putting other elements into a structure from the Materials Project or the Crystallography Open Database and relaxing it with the learned potential PET-OMat"}, "ground_state": {"method": "r²SCAN", "program": "our DFT code", "energy_above_hull_meV_per_atom": 0, "magnetic_order": "ferromagnetic"}, "notes_on_the_results": {"notes": ["The remaining notes are on the crystal's structure and ground state.", "Going by its formulas, the lowest mixture of competing phases holds more trivalent Eu than the crystal does. r²SCAN binds that ion too weakly, and so puts the crystal too low against that mixture."]}, "run_times": {"this_property": ["Our DFT code, r²SCAN single point with Bader charges (10 atoms, 240 k-points, spin-polarised): 34 s on 16 vCPUs (Intel Xeon)."]}}